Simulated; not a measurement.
{"formula": "BaMnAsF", "space_group": "P4/nmm", "property": "surface energy and band edges", "of": {"face": "(1 0 0)", "termination": "BaMnAsF, with BaMnAsF at 2.13 Å beneath it as cut"}, "method": {"name": "r²SCAN on a slab, with HSE06 for the band edges that are marked so", "program": "dft", "known_error": "Magnets with a gap are untested, and on ten faces of other crystals ionisation energies were on average 0.8 eV too low in r²SCAN and 0.4 eV off in HSE06, and up to 1.7 and 1.1 too low."}, "notes": ["The slab was started in the crystal's magnetic order, and no other was tried at the face.", "The band edges are the crystal's own, and leave out the face's states in the gap.", "The moments are sizes, for each element's outermost atoms, however deep those lie. Each is within a sphere whose radius is about 0.4 of its atom's shortest bond, so a change in that bond at the face changes the value by that alone.", "The cut breaks 9.8 Ba–As (3.52 Å), 4.9 Ba–F (2.63 Å) and 4.9 Mn–As (2.58 Å) bonds per nm², besides 4.9 Mn–Mn (3.02 Å) contacts, for the two new faces together.", "The slab's atoms weren't shaken in DFT, so any distortion that orders the orbitals at the face may have been missed. In our tests with a U on six faces whose ions have a choice of orbitals, shaking lowered two surface energies, by 12 and 23%.", "The slab is bare and stoichiometric. A learned potential (PET-OMat) chose its cut and starting positions, from which r²SCAN relaxed it, with its middle held. A reconstruction may have been missed.", "The remaining notes are on the crystal's structure and ground state.", "r²SCAN can choose the wrong magnetic order, or give one to a crystal that really has none."], "caution": "The crystal's structure or ground state is in some doubt; see the notes after the results.", "structure": {"origin_choice": 2, "cell": {"a": 4.266, "c": 9.606}, "sites": [["Ba", "2c", 0.25, 0.25, 0.3391], ["Mn", "2a", 0.75, 0.25, 0], ["As", "2c", 0.25, 0.25, 0.8492], ["F", "2b", 0.75, 0.25, 0.5]], "relaxed_in": "r²SCAN", "starting_structure": "a calculated one from the Open Quantum Materials Database", "slab": {"atoms": 40, "thickness_A": 21.3, "surface_cell": {"a": 4.27, "b": 9.61, "gamma": 90.0}}}, "values": {"surface_energy_J_per_m2": 0.85, "ionisation_energy_eV": 3.44, "electron_affinity_eV": 2.14, "ionisation_energy_hse06_eV": 3.84, "electron_affinity_hse06_eV": 1.97, "gap_at_face_eV": 1.08, "filled_surface_states_above_valence_top_eV": 0.12, "empty_surface_states_below_conduction_bottom_eV": 0.11, "tensile_surface_stress_averaged_over_directions_N_per_m": -0.2, "outer_atoms_move_out_from_slab_middle_A": {"As": -0.05, "Ba": -0.1, "Mn": -0.35, "F": 0.09}, "moment_within_spheres_of_topmost_atoms_μB": {"Mn": 3.98}, "their_moment_within_spheres_in_the_crystal_μB": {"Mn": 4.02}}, "ground_state": {"method": "r²SCAN", "program": "dft", "energy_above_hull_meV_per_atom": 0, "magnetic_order": "antiferromagnetic"}, "notes_on_the_results": {"notes": ["The remaining notes are on the crystal's structure and ground state.", "Without a U, the gap in r²SCAN of a compound with moments on an open d shell can be several times too narrow."]}, "run_times": {"this_property": ["The learned potential PET-OMat, first guess at the structure, which DFT may not use (8 atoms): 8 s on 4 vCPUs (Intel Xeon).", "The learned potential PET-OMat, screening and relaxations of candidate slabs, 5 runs (at most 96 atoms): from 21 s (1 face) to 1.9 min (13 faces) on 16 vCPUs, summing to 4.0 min.", "r²SCAN single point, 11 runs (spin-polarised): from 19 s (8 atoms, 1,183 k-points) to 5.2 min (24 atoms, 169 k-points, cell with vacuum) on 16 vCPUs (AMD EPYC), summing to 14 min.", "r²SCAN single point, 5 runs (spin-polarised): from 11 s (8 atoms, 90 k-points) to 31 s (16 atoms, 35 k-points) on 4 vCPUs (AMD EPYC), summing to 1.9 min.", "r²SCAN relaxation in a fixed cell, 6 runs (spin-polarised, cell with vacuum): from 43 s (24 atoms, 8 k-points, 5 steps) to 3.1 min (80 atoms, 4 k-points, 6 steps) on 16 vCPUs (AMD EPYC), summing to 8.9 min.", "r²SCAN single point with band energies, 3 runs (spin-polarised, cell with vacuum): from 2.1 min (40 atoms, 15 k-points, bands at 21 k-points) to 6.3 min (80 atoms, 5 k-points, bands at 15 k-points) on 16 vCPUs (AMD EPYC), summing to 11 min.", "r²SCAN single point with band energies (8 atoms, 75 k-points, bands at 1 k-point, spin-polarised): 15 s on 4 vCPUs (AMD EPYC).", "HSE06 single point with band energies (8 atoms, 75 k-points, bands at 1 k-point, spin-polarised): 37 s on 16 vCPUs (AMD EPYC).", "HSE06 single point, 3 runs (spin-polarised, cell with vacuum): from 23 min (24 atoms, 6 k-points) to 82 min (48 atoms, 3 k-points) on 16 vCPUs (AMD EPYC), summing to 2.6 h.", "Together these used 51 vCPU-hours.", "These runs were for 4 cuts of its faces together."]}}